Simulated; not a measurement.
{"formula": "Na6ZnCl8", "space_group": "Fm-3m", "property": "effective masses", "method": {"name": "r²SCAN without spin–orbit coupling or phonons, as the bare bands' conductivity masses, averaged over each edge's carriers at 300 K", "program": "The DFT code and BoltzTraP2 26.3.1", "known_error": "We have no test on bands as narrow as its holes', whose masses depend strongly on the functional, and whose real carriers often hop as small polarons, while in our tests the electrons' masses of 12 semiconductors were 8% off HSE06's."}, "notes": ["The distance to the next band is the least at one k-point, among the states within 0.1 eV of the edge.", "The remaining notes are on the crystal's structure and ground state.", "The gap of a halide in r²SCAN is typically 25 to 35% too narrow, by our tests."], "structure": {"cell": {"a": 11.129}, "sites": [["Na", "24d", 0, 0.25, 0.25], ["Zn", "4a", 0, 0, 0], ["Cl", "8c", 0.25, 0.25, 0.25], ["Cl", "24e", 0.2244, 0, 0]], "relaxed_in": "r²SCAN", "starting_structure": "a calculated one, made by putting other elements into a structure from the Materials Project or the Crystallography Open Database and relaxing it with the learned potential PET-OMat"}, "values": {"electron_mass_mₑ": 0.53, "electron_density_of_states_mass_mₑ": 0.52, "effective_density_of_conduction_states_at_300_K_per_cm3": 9.4e+18, "conduction_bottom_at": "Γ", "distance_to_the_next_conduction_band_eV": 1.51, "hole_mass_mₑ": 5.0, "hole_density_of_states_mass_mₑ": 14, "effective_density_of_valence_states_at_300_K_per_cm3": 1.3e+21, "valence_top_at": "X", "distance_to_the_next_valence_band_eV": 0.0}, "ground_state": {"method": "r²SCAN", "program": "dft", "energy_above_hull_meV_per_atom": 16, "magnetic_order": "none"}, "notes_on_the_results": {"notes": ["The valence band comes within 0.02 eV of its top at Γ too."]}, "run_times": {"this_property": ["r²SCAN single point with band energies, 2 runs (15 atoms, 3×3×3 k-mesh): 7 s (bands at 1 k-point) and 11 s (bands at 16 k-points) on 4 vCPUs (Intel Xeon).", "r²SCAN single point with band energies, 4 runs (15 atoms, 3×3×3 k-mesh): from 7 s (bands at 88 k-points) to 27 s (bands at 320 k-points) on 16 vCPUs (Intel Xeon), summing to 72 s.", "BoltzTraP2, band interpolation and Boltzmann transport (15 atoms, 9 bands, 135 irreducible k-points): 4 s on 4 vCPUs (Intel Xeon).", "Together these used 21 vCPU-minutes."]}}